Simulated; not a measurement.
{"formula": "HfS2", "space_group": "P-3m1", "property": "point defect", "of": {"defect": "F on S's site"}, "method": {"name": "DD-RSH-CAM supercell at one k-point, with the atoms relaxed from where r²SCAN+rVV10 left them after a search in PBEsol, and corrected for its size, with r²SCAN+rVV10's changes of energy in a larger supercell of 108 atoms", "program": "VASP 6.6.1, with our DFT code for the band gap and the permittivities, and pydefect 0.10.1 for the correction", "known_error": "Seventeen donors' levels were 0.19 eV from measured ones on average, but the six deeper than 0.1 eV were 0.4 off and the worst 1.7; those tests had no larger supercell and no relaxation in the hybrid."}, "notes": ["Charges from +1 to −1 were calculated, in a supercell of 54 atoms whose images lie 10.9 Å apart. There, at one mean-value k-point, away from Γ, VASP relaxed eight defect structures with PBEsol, and then, with r²SCAN+rVV10, the best at each charge that the defect held. A relaxation stops, often at its first step in the second functional, once it is predicted to gain under 4 meV more in the first or 8 meV in the second, and that gain is counted. One that runs out of steps may have up to 50 meV left. The size correction (after Kumagai and Oba) uses a static permittivity of 5 to 36 by axis.", "The remaining notes are on the crystal's structure and ground state.", "The gap in r²SCAN+rVV10 is typically 20 to 30% too narrow, by our tests."], "caution": "Some of these results are doubtful; see the notes after them.", "values": {"stable_charges": null, "transition_levels": null}, "structure": {"cell": {"a": 3.63, "c": 5.88}, "sites": [["Hf", "1a", 0, 0, 0], ["S", "2d", "1/3", "2/3", 0.2445]], "relaxed_in": "r²SCAN+rVV10", "starting_structure": "a calculated one from the Materials Project"}, "ground_state": {"method": "r²SCAN+rVV10", "program": "our DFT code", "energy_above_hull_meV_per_atom": 0, "magnetic_order": "none"}, "notes_on_the_results": {"notes": ["VASP then relaxed the perfect cell and two of the defect's structures in DD-RSH-CAM, on the same lattice but without dispersion forces. The perfect cell's atoms moved by up to 0.01 Å, which gained 0.04 eV, and the defect's structures were given the same moves beforehand. The valence-band top is the perfect cell's highest level, moved by r²SCAN's step from its k-point to the true top. The gap of 2.11 eV is DD-RSH-CAM's by our DFT code on r²SCAN's structure, plus the 0.03 eV by which relaxing widened it at the cell's k-point. These values leave out spin–orbit coupling, which hardly changes the ground state's gap. DD-RSH-CAM's share of exact exchange falls from 100% at short range to 13% at long range, which is the inverse of the crystal's electronic permittivity, and is half way between at 0.4 Å. Where a band edge is made of d levels whose shell isn't full, DD-RSH-CAM's gap can be far too wide: by 1 to 3 eV in the monoxides from MnO to NiO (Liu et al., 2020, J. Phys.: Condens. Matter 32, 015502). In our tests it is 0.7 eV too wide in TiO₂, whose shell is empty, and in LiCoO₂, whose cobalt has no moment, it is 6.5 eV where HSE06 gives 4.2.", "With r²SCAN+rVV10, VASP also relaxed the states that are stable or nearly so in a larger supercell, of 108 atoms whose images lie 13.9 Å apart, and corrected them likewise. That changed their energies by −0.08 eV at +1. DD-RSH-CAM wasn't run in that cell, and its energies at those charges are given the same changes.", "Its levels in DD-RSH-CAM aren't settled, since at a charge of 0 a carrier has a wide orbital, which in so small a cell gains up to 0.2 eV too much by exchange with itself.", "Counting from the valence-band top, the study from r²SCAN+rVV10's energies, in HSE06's gap of 1.9 eV, has (+1/0) shallow, about 0.024 eV from the conduction-band bottom by a hydrogen-like model.", "These further numbers aren't settled. By DD-RSH-CAM's own states, at +1 and 0, (+1/0) lies 0.21 eV below the conduction-band bottom. The energy of so spread an electron depends on the cell. At its one k-point, the perfect crystal's lowest empty level lies 0.20 eV above the conduction-band bottom, and the electron gains up to 0.23 eV by exchange with itself.", "The remaining notes are on the crystal's structure and ground state.", "Only estimates put some other structures of this formula higher, so one may still be lower. They rest on stored DFT results in our DFT code's r²SCAN, shifted by a fit to the scale of our DFT code's r²SCAN+rVV10. Only the shift depends on structures that a learned potential relaxed."]}, "run_times": {"this_property": ["Our DFT code, r²SCAN DFPT permittivity and Born charges with their ground state (3 atoms, 288 k-points, 288-point k-mesh for the density and further k-points of its own for the field's response): 14 s on 4 vCPUs (AMD EPYC).", "Our DFT code, RPA@r²SCAN dielectric matrix at one q-point with its ground state (3 atoms, 9 k-points, 602 empty bands, 150 eV screening cutoff): 4 s on 4 vCPUs (AMD EPYC).", "Our DFT code, DD-RSH-CAM single point (3 atoms, 288 k-points): 17 s on 16 vCPUs (AMD EPYC).", "Our DFT code, DD-RSH-CAM's screened stand-in single point with band energies (3 atoms, 288 k-points, bands at 5 k-points): 41 s on 16 vCPUs (AMD EPYC).", "Our DFT code, r²SCAN single point, 2 runs (3 atoms): 3 s (196 k-points) and 5 s (700 k-points) on 4 vCPUs (AMD EPYC).", "Our DFT code, r²SCAN single point with band energies, 3 runs (3 atoms): from 4 s (320 k-points, bands at 4 k-points) to 6 s (196 k-points, bands at 119 k-points) on 4 vCPUs (AMD EPYC), summing to 15 s.", "Our DFT code, HSE06 single point with band energies (3 atoms, 288 k-points, bands at 4 k-points): 27 s on 16 vCPUs (AMD EPYC).", "Our DFT code, r²SCAN DFPT Γ-point phonons, permittivity and Born charges with their ground state (3 atoms, 288 k-points, 288-point k-mesh for the density and further k-points of its own for the field's response): 22 s on 4 vCPUs (AMD EPYC).", "pydefect, finite-size charge corrections, 12 runs: 2 to 3 s each on 4 vCPUs (AMD EPYC), summing to 34 s.", "Its runs, timed or not, include those on the perfect crystal, and the semilocal search for the defect's structures."]}}